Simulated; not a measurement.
{"formula": "Sr3CoSb2O9", "space_group": "C2/m", "property": "effective masses", "method": {"name": "r²SCAN+U without spin–orbit coupling or phonons, as the bare bands' conductivity masses, averaged over each edge's carriers at 300 K", "program": "The DFT code and BoltzTraP2 26.3.1"}, "notes": ["A carrier's mass is the harmonic mean over directions.", "The distance to the next band is the least at one k-point, among the states within 0.1 eV of the edge.", "The moments are held in their order, which a real crystal may have lost at 300 K. Another order, even of nearly the same energy, can halve or double a heavy mass.", "These masses can depend strongly on the U, and with the same U two codes differed by a quarter in one of our tests. Real carriers in such a crystal may hop as small polarons, which are left out.", "The remaining notes are on the crystal's structure and ground state.", "In our tests on oxides, the gap in r²SCAN with a U missed measured ones by 0.5 eV on average, and was about as often too wide as too narrow.", "r²SCAN+U can choose the wrong magnetic order, or give one to a crystal that really has none.", "With a U, an order of the d orbitals can distort a crystal far more than it really does."], "caution": "Some of these results are doubtful; see the notes after them.", "values": {"electron_mass_mₑ": 0.43, "electron_masses_by_direction_mₑ": {"along b": 0.4, "at 4° from c": 0.42, "at 4° from the normal to the bc plane": 0.47}, "electron_density_of_states_mass_mₑ": 0.42, "effective_density_of_conduction_states_at_300_K_per_cm3": 6.7e+18, "distance_to_the_next_conduction_band_of_its_spin_eV": 1.34, "hole_mass_mₑ": 10, "hole_masses_by_direction_mₑ": {"along b": 6.3, "at 27° from [10−1]": 10, "at 30° from [101]": 33}, "hole_density_of_states_mass_mₑ": 8.5, "effective_density_of_valence_states_at_300_K_per_cm3": 6.2e+20, "distance_to_the_next_valence_band_of_its_spin_eV": 0.01}, "structure": {"cell": {"a": 17.753, "b": 8.124, "c": 5.617, "beta": 108.32}, "sites": [["Sr", "4g", 0, 0.2325, 0], ["Sr", "8j", 0.1732, 0.2422, 0.6749], ["Co", "4i", 0.1668, 0, 0.1674], ["Sb", "2c", 0, 0, 0.5], ["Sb", "2d", 0, 0.5, 0.5], ["Sb", "4i", 0.3345, 0, 0.8332], ["O", "4h", 0, 0.2559, 0.5], ["O", "4i", 0.0668, 0, 0.8474], ["O", "4i", 0.0942, 0, 0.3942], ["O", "4i", 0.2415, 0, 0.9499], ["O", "4i", 0.2681, 0, 0.4824], ["O", "4i", 0.4022, 0, 0.2111], ["O", "4i", 0.4379, 0, 0.7392], ["O", "8j", 0.1606, 0.2611, 0.1577]], "relaxed_in": "r²SCAN+U (U = 2.3 eV on Co)", "starting_structure": "a calculated one from the Materials Project"}, "ground_state": {"method": "r²SCAN+U", "program": "dft", "energy_above_hull_meV_per_atom": 0, "magnetic_order": "antiferromagnetic"}, "notes_on_the_results": {"notes": ["The magnetic cell is twice as large as the crystal's primitive cell. That folds the bands, so the next band can be the same one, brought from another wavevector.", "The remaining notes are on the crystal's structure and ground state.", "The crystal's relaxation began in space group Immm with 30 atoms in the primitive cell, and didn't keep that symmetry."], "on_the_method": {"known_error": "We have no test on magnets or on bands as narrow as its holes', whose masses depend strongly on the functional and the U, and whose real carriers often hop as small polarons."}}, "run_times": {"this_property": ["r²SCAN+U single point with band energies, 9 runs (60 atoms, 64 k-points, spin-polarised): from 68 s (bands at 1 k-point) to 8.9 min (bands at 160 k-points) on 16 vCPUs (AMD EPYC), summing to 52 min.", "BoltzTraP2, band interpolation and Boltzmann transport (60 atoms, 12 bands, 297 irreducible k-points): 8 s on 4 vCPUs (Intel Xeon).", "Together these used 14 vCPU-hours."]}}